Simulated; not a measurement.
{"material": "AuSn on 6H-SiC(0001)", "family": "contacts to silicon carbide", "design": {"semiconductor": "6H-SiC", "face": "(0001)", "contact": "AuSn"}, "name": "AuSn on 6H-SiC(0001)", "semiconductor": "6H-SiC", "semiconductor_face": "(0001)", "contact": "AuSn", "contact_structure": "relaxed from COD 1510301", "contact_space_group": "P6_3/mmc", "spin": "none, so any magnetic order is left out", "terminating_element": null, "segregated_element": null, "method": "Periodic cells of alternating semiconductor and contact, each with two interfaces and its own orientation of the contact, which takes the strain. The learned potential PET-MAD chose each cell's endings and arrangement. Our DFT code then relaxed all but the semiconductor's middle in r²SCAN (PAW, 480 eV). A barrier joins r²SCAN's Fermi level to the bulk's HSE06 band edges through the electrostatic potential in that middle, with spin–orbit coupling in the valence edge. It is the named face's, and the interface energy is the mean of that face's and the opposite one's. The interface energy is against the bulk semiconductor and the strained contact, whose strain energy is the learned potential's, at the chemical potentials given, which are in the middle of any range that is left free, and against the pure element for any added atoms. That with no reservoir has each cell at the potentials that favour it least, of those that the two crystals allow. A relaxation has settled once its forces are under 0.12 eV/Å and the next step promises under 0.03 eV, or once they are under 0.35 eV/Å and two steps have gained under 0.03 eV.", "check_against_measurements": {"summary": "This method failed its comparison with measurements on such contacts. Against 8 published barriers of cleanly laid or reacted contacts on bare 6H-SiC, it was 0.39 eV off (root mean square), and 0.18 eV too high on average. Seven more, on oxygen-covered 3C-SiC, were 0.71 eV too low. Over all 15, the difference between two contacts was 0.51 eV off, which is worse than the 0.41 eV of predicting none, and had the right sign in only 12 of 23 pairs that differ by 0.2 eV or more. Most compounds, and interface energies, are unchecked. The calculated gaps are 0.11 to 0.14 eV under the measured ones in Hara's thesis (Kyoto University). So these values are this method's, and aren't known to be a real contact's.", "properties": {}}, "notes": ["on this polar face the barrier is rough, as the potential's slope in the semiconductor's middle is followed in a straight line to the face", "every interface is clean and at 0 K; the search lets the outer 3 to 4 Å of each crystal mix, which for a reactive metal can take up most or all of the contact, as that may be only 11 Å thick", "the search is short and can miss the lowest arrangement, and the barriers have no image lowering or band bending", "the k-mesh is shifted to leave out the zone's centre, so states at a band's very edge aren't sampled; a negative barrier means that the Fermi level lies in the band, and its size is rough", "VASP supplied the band edges' small steps from the k-mesh to the true extrema, and the spin–orbit shift", "the search could add or remove outer atoms, so the element that meets the contact needn't be the one that usually ends this face"], "electron_barrier_eV": 1.25, "hole_barrier_eV": 1.66, "hse06_band_gap_eV": 2.91, "interface_energy_J_per_m2": 1.59, "interface_energy_with_no_reservoir_J_per_m2": 1.86, "values_are": "means over the cells", "cells_without_a_result": 0, "barrier_standard_error_eV": 0.14, "barrier_standard_error_is": "from the 0.27 eV by which such a contact's cells usually scatter", "chemical_potentials_against_the_elements_eV": {"Si": -0.36, "C": -0.36, "Au": -0.19, "Sn": -0.19}, "cells": [{"contact_face": "(0001)", "contact_strains_percent": [6.0, 6.0], "area_angstrom2": 73.8, "formula": "C81Au22Si81Sn24", "electron_barrier_eV": 1.21, "hole_barrier_eV": 1.7, "interface_energy_J_per_m2": 1.48, "rough_electron_barrier_at_the_opposite_face_eV": 2.37, "k_mesh": [4, 4, 1], "largest_force_eV_per_angstrom": 0.047, "relaxation_settled": true, "thickest_mixed_layer_angstrom": 0.0, "contact_atoms": 46, "contact_atoms_over_3.6_angstrom_from_the_semiconductors": 28, "structure_from_the_learned_potential": {"lattice_angstrom": [[9.23, 0.0, 0.0], [-4.615, 7.993, 0.0], [2.423, -2.931, 37.774]], "species": ["Sn", "Sn", "Sn", "Sn", "Au", "Au", "Au", "Au", "Au", "Sn", "Sn", "Sn", "Sn", "C", "C", "C", "C", "C", "C", "C", "C", "C", "Si", "Si", "Si", "Si", "Si", "Si", "Si", "Si", "Si", "C", "C", "C", "C", "C", "C", "C", "C", "C", "Si", "Si", "Si", "Si", "Si", "Si", "Si", "Si", "Si", "C", "C", "C", "C", "C", "C", "C", "C", "C", "Si", "Si", "Si", "Si", "Si", "Si", "Si", "Si", "Si", "C", "C", "C", "C", "C", "C", "C", "C", "C", "Si", "Si", "Si", "Si", "Si", "Si", "Si", "Si", "Si", "C", "C", "C", "C", "C", "C", "C", "C", "C", "Si", "Si", "Si", "Si", "Si", "Si", "Si", "Si", "Si", "C", "C", "C", "C", "C", "C", "C", "C", "C", "Si", "Si", "Si", "Si", "Si", "Si", "Si", "Si", "Si", "C", "C", "C", "C", "C", "C", "C", "C", "C", "Si", "Si", "Si", "Si", "Si", "Si", "Si", "Si", "Si", "C", "C", "C", "C", "C", "C", "C", "C", "C", "Si", "Si", "Si", "Si", "Si", "Si", "Si", "Si", "Si", "C", "C", "C", "C", "C", "C", "C", "C", "C", "Si", "Si", "Si", "Si", "Si", "Si", "Si", "Si", "Si", "Au", "Au", "Au", "Au", "Au", "Sn", "Sn", "Sn", "Sn", "Sn", "Sn", "Sn", "Sn", "Au", "Au", "Au", "Au", "Sn", "Sn", "Sn", "Sn", "Au", "Au", "Au", "Au", "Sn", "Sn", "Sn", "Sn", "Au", "Au", "Au", "Au"], "cartesian_positions_angstrom": [[3.08, 3.582, -15.234], [0.6, 7.741, -15.066], [-1.244, 3.668, -15.074], [-3.887, 7.289, -15.062], [7.69, 0.892, -12.627], [-0.263, 3.691, -12.548], [4.634, 0.587, -12.55], [4.85, 6.388, -12.548], [3.076, 3.558, -12.566], [5.902, 3.232, -12.529], [1.928, 6.151, -12.53], [1.392, 1.27, -12.53], [-1.545, 6.219, -12.529], [4.606, 0.876, -10.363], [-0.006, 3.562, -10.362], [4.626, 6.214, -10.362], [3.077, 3.551, -10.373], [7.691, 0.886, -10.405], [1.555, 6.212, -10.344], [6.14, 3.535, -10.344], [1.53, 0.903, -10.344], [-1.54, 6.215, -10.325], [1.538, 4.43, -9.791], [3.083, 1.779, -9.791], [4.607, 4.443, -9.791], [6.148, 1.753, -9.786], [-0.016, 1.788, -9.786], [3.095, 7.11, -9.786], [-1.546, 4.43, -9.78], [0.009, 7.103, -9.78], [-3.082, 7.113, -9.78], [4.612, 4.442, -7.871], [3.078, 1.776, -7.872], [1.536, 4.438, -7.871], [6.153, 1.768, -7.87], [3.081, 7.11, -7.87], [-0.009, 1.778, -7.87], [0.004, 7.1, -7.866], [-1.547, 4.438, -7.866], [-3.077, 7.112, -7.865], [1.537, 2.663, -7.252], [3.074, 5.328, -7.252], [4.614, 2.664, -7.252], [3.08, 0.001, -7.25], [-0.003, 5.323, -7.249], [-3.082, 5.332, -7.249], [7.686, 2.664, -7.246], [0.0, 0.003, -7.246], [1.539, 7.989, -7.246], [-0.001, 0.001, -5.34], [7.689, 2.664, -5.34], [6.151, 5.33, -5.342], [-1.538, 7.993, -5.342], [1.536, 2.663, -5.344], [-0.002, 5.327, -5.342], [1.538, 7.992, -5.341], [4.615, 2.664, -5.344], [3.075, 5.33, -5.344], [3.076, 7.105, -4.726], [6.152, 1.776, -4.726], [4.614, 4.441, -4.728], [-3.077, 7.106, -4.727], [-0.001, 1.776, -4.726], [-1.54, 4.441, -4.727], [-0.001, 7.104, -4.727], [3.076, 1.776, -4.728], [1.538, 4.44, -4.728], [3.077, 7.105, -2.831], [6.153, 1.776, -2.831], [4.615, 4.441, -2.831], [-3.077, 7.105, -2.831], [0.0, 1.776, -2.831], [-1.538, 4.441, -2.831], [0.0, 7.105, -2.831], [3.077, 1.776, -2.831], [1.538, 4.441, -2.831], [1.538, 6.217, -2.204], [4.615, 0.888, -2.204], [3.077, 3.553, -2.204], [4.615, 6.217, -2.204], [7.692, 0.888, -2.204], [6.153, 3.553, -2.204], [-1.538, 6.217, -2.204], [1.538, 0.888, -2.204], [0.0, 3.553, -2.204], [1.538, 6.217, -0.317], [4.615, 0.888, -0.317], [3.077, 3.553, -0.317], [4.615, 6.217, -0.317], [7.692, 0.888, -0.317], [6.153, 3.553, -0.317], [-1.538, 6.217, -0.317], [1.538, 0.888, -0.317], [0.0, 3.553, -0.317], [0.0, 0.0, 0.314], [7.692, 2.664, 0.314], [6.153, 5.329, 0.314], [-1.538, 7.993, 0.314], [1.538, 2.664, 0.314], [0.0, 5.329, 0.314], [1.538, 7.993, 0.314], [4.615, 2.664, 0.314], [3.077, 5.329, 0.314], [0.0, 0.0, 2.206], [7.692, 2.664, 2.206], [6.153, 5.329, 2.206], [-1.538, 7.993, 2.206], [1.538, 2.664, 2.206], [0.0, 5.329, 2.206], [1.538, 7.993, 2.206], [4.615, 2.664, 2.206], [3.077, 5.329, 2.206], [1.538, 6.217, 2.831], [4.615, 0.888, 2.831], [3.077, 3.553, 2.831], [4.615, 6.217, 2.831], [7.692, 0.888, 2.831], [6.153, 3.553, 2.831], [-1.538, 6.217, 2.831], [1.538, 0.888, 2.831], [0.0, 3.553, 2.831], [1.539, 6.217, 4.724], [4.614, 0.889, 4.723], [3.078, 3.552, 4.723], [4.616, 6.219, 4.723], [7.691, 0.89, 4.723], [6.154, 3.552, 4.721], [-1.539, 6.219, 4.722], [1.539, 0.89, 4.723], [0.001, 3.553, 4.721], [3.077, 7.107, 5.346], [6.151, 1.776, 5.349], [4.616, 4.44, 5.344], [-3.076, 7.11, 5.349], [0.001, 1.778, 5.347], [-1.538, 4.441, 5.343], [-0.001, 7.106, 5.347], [3.076, 1.776, 5.352], [1.54, 4.438, 5.349], [-1.538, 4.441, 7.233], [4.617, 4.439, 7.232], [-0.002, 7.105, 7.237], [-0.0, 1.78, 7.238], [3.076, 7.109, 7.235], [-3.073, 7.117, 7.244], [1.543, 4.435, 7.244], [6.147, 1.775, 7.244], [3.074, 1.776, 7.25], [6.152, 5.334, 7.85], [0.002, 5.33, 7.858], [7.69, 2.662, 7.861], [1.536, 2.656, 7.884], [3.085, 5.334, 7.858], [-1.528, 7.998, 7.885], [4.608, 2.668, 7.878], [1.534, 7.987, 7.869], [9.224, 0.009, 7.868], [-3.077, 5.344, 9.738], [0.007, 5.323, 9.752], [7.678, 2.66, 9.755], [3.094, 5.338, 9.748], [1.529, 7.976, 9.764], [9.219, 0.02, 9.766], [1.53, 2.645, 9.8], [4.598, 2.676, 9.783], [-1.517, 7.999, 9.8], [-1.545, 4.443, 10.355], [-3.077, 7.119, 10.351], [1.551, 4.44, 10.342], [6.139, 1.77, 10.369], [3.08, 1.778, 10.488], [-0.029, 1.789, 10.461], [4.632, 4.459, 10.42], [0.009, 7.079, 10.459], [3.076, 7.11, 10.422], [3.072, 1.778, 12.973], [-0.172, 1.913, 12.942], [4.857, 4.424, 12.855], [0.004, 6.87, 12.948], [3.128, 7.116, 12.874], [-1.508, 4.448, 12.971], [-3.32, 7.43, 12.944], [2.045, 4.54, 12.908], [5.97, 1.384, 12.98], [-1.593, 7.302, 15.322], [0.982, 3.278, 15.293], [5.566, 3.402, 15.336], [3.301, 7.199, 15.563], [0.803, 6.021, 16.034], [3.263, 1.955, 16.051], [5.549, 5.944, 16.656], [7.896, 1.944, 16.022], [3.215, 4.603, 17.728], [5.567, 0.655, 17.537], [-1.356, 4.63, 17.635], [0.842, 0.618, 17.798], [0.925, 5.984, 18.864], [3.214, 1.911, 18.85], [5.498, 6.002, 19.481], [7.772, 2.035, 18.876], [0.893, 3.311, 20.356], [-1.397, 7.409, 20.342], [5.631, 3.286, 20.344], [3.081, 7.236, 20.358], [0.634, 5.94, 21.698], [3.326, 2.226, 21.642], [5.523, 5.974, 22.293], [7.979, 1.742, 21.693]]}, "structure_relaxed_in_r2scan": {"lattice_angstrom": [[9.23, 0.0, 0.0], [-4.615, 7.993, 0.0], [2.457, -2.953, 37.723]], "species": ["Sn", "Sn", "Sn", "Sn", "Au", "Au", "Au", "Au", "Au", "Sn", "Sn", "Sn", "Sn", "C", "C", "C", "C", "C", "C", "C", "C", "C", "Si", "Si", "Si", "Si", "Si", "Si", "Si", "Si", "Si", "C", "C", "C", "C", "C", "C", "C", "C", "C", "Si", "Si", "Si", "Si", "Si", "Si", "Si", "Si", "Si", "C", "C", "C", "C", "C", "C", "C", "C", "C", "Si", "Si", "Si", "Si", "Si", "Si", "Si", "Si", "Si", "C", "C", "C", "C", "C", "C", "C", "C", "C", "Si", "Si", "Si", "Si", "Si", "Si", "Si", "Si", "Si", "C", "C", "C", "C", "C", "C", "C", "C", "C", "Si", "Si", "Si", "Si", "Si", "Si", "Si", "Si", "Si", "C", "C", "C", "C", "C", "C", "C", "C", "C", "Si", "Si", "Si", "Si", "Si", "Si", "Si", "Si", "Si", "C", "C", "C", "C", "C", "C", "C", "C", "C", "Si", "Si", "Si", "Si", "Si", "Si", "Si", "Si", "Si", "C", "C", "C", "C", "C", "C", "C", "C", "C", "Si", "Si", "Si", "Si", "Si", "Si", "Si", "Si", "Si", "C", "C", "C", "C", "C", "C", "C", "C", "C", "Si", "Si", "Si", "Si", "Si", "Si", "Si", "Si", "Si", "Au", "Au", "Au", "Au", "Au", "Sn", "Sn", "Sn", "Sn", "Sn", "Sn", "Sn", "Sn", "Au", "Au", "Au", "Au", "Sn", "Sn", "Sn", "Sn", "Au", "Au", "Au", "Au", "Sn", "Sn", "Sn", "Sn", "Au", "Au", "Au", "Au"], "cartesian_positions_angstrom": [[3.086, 3.478, -15.186], [0.617, 7.63, -14.964], [-1.303, 3.602, -15.009], [-3.876, 7.356, -14.981], [7.697, 0.884, -12.611], [-0.24, 3.675, -12.528], [4.587, 0.636, -12.531], [4.852, 6.311, -12.531], [3.048, 3.541, -12.534], [5.883, 3.315, -12.512], [1.99, 6.146, -12.503], [1.381, 1.256, -12.5], [-1.55, 6.21, -12.502], [4.605, 0.883, -10.347], [-0.001, 3.57, -10.346], [4.631, 6.213, -10.341], [3.077, 3.554, -10.347], [7.694, 0.891, -10.387], [1.56, 6.218, -10.344], [6.144, 3.544, -10.341], [1.531, 0.904, -10.338], [-1.534, 6.22, -10.318], [1.543, 4.439, -9.778], [3.079, 1.784, -9.777], [4.609, 4.441, -9.772], [6.15, 1.764, -9.781], [-0.011, 1.793, -9.772], [3.095, 7.112, -9.772], [-1.544, 4.439, -9.767], [0.012, 7.104, -9.772], [-3.075, 7.115, -9.765], [4.614, 4.443, -7.866], [3.078, 1.776, -7.868], [1.538, 4.442, -7.869], [6.155, 1.771, -7.872], [3.083, 7.112, -7.868], [-0.007, 1.78, -7.868], [0.008, 7.104, -7.866], [-1.545, 4.439, -7.864], [-3.077, 7.113, -7.863], [1.538, 2.667, -7.248], [3.077, 5.331, -7.247], [4.615, 2.664, -7.248], [3.082, 0.001, -7.246], [-0.002, 5.327, -7.246], [-3.079, 5.334, -7.244], [7.687, 2.665, -7.241], [0.001, 0.006, -7.24], [1.541, 7.993, -7.242], [0.0, 0.002, -5.341], [7.69, 2.665, -5.341], [6.153, 5.331, -5.343], [-1.537, 7.994, -5.344], [1.538, 2.665, -5.345], [-0.001, 5.329, -5.344], [1.54, 7.993, -5.342], [4.616, 2.665, -5.345], [3.076, 5.33, -5.345], [3.077, 7.106, -4.724], [6.153, 1.776, -4.724], [4.615, 4.442, -4.726], [-3.076, 7.107, -4.725], [-0.0, 1.778, -4.724], [-1.539, 4.441, -4.725], [0.001, 7.105, -4.725], [3.077, 1.776, -4.726], [1.538, 4.441, -4.726], [3.077, 7.105, -2.831], [6.153, 1.776, -2.831], [4.615, 4.441, -2.831], [-3.077, 7.105, -2.831], [0.0, 1.776, -2.831], [-1.538, 4.441, -2.831], [0.0, 7.105, -2.831], [3.077, 1.776, -2.831], [1.538, 4.441, -2.831], [1.538, 6.217, -2.204], [4.615, 0.888, -2.204], [3.077, 3.553, -2.204], [4.615, 6.217, -2.204], [7.692, 0.888, -2.204], [6.153, 3.553, -2.204], [-1.538, 6.217, -2.204], [1.538, 0.888, -2.204], [0.0, 3.553, -2.204], [1.538, 6.217, -0.317], [4.615, 0.888, -0.317], [3.077, 3.553, -0.317], [4.615, 6.217, -0.317], [7.692, 0.888, -0.317], [6.153, 3.553, -0.317], [-1.538, 6.217, -0.317], [1.538, 0.888, -0.317], [0.0, 3.553, -0.317], [0.0, 0.0, 0.314], [7.692, 2.664, 0.314], [6.153, 5.329, 0.314], [-1.538, 7.993, 0.314], [1.538, 2.664, 0.314], [0.0, 5.329, 0.314], [1.538, 7.993, 0.314], [4.615, 2.664, 0.314], [3.077, 5.329, 0.314], [0.0, 0.0, 2.206], [7.692, 2.664, 2.206], [6.153, 5.329, 2.206], [-1.538, 7.993, 2.206], [1.538, 2.664, 2.206], [0.0, 5.329, 2.206], [1.538, 7.993, 2.206], [4.615, 2.664, 2.206], [3.077, 5.329, 2.206], [1.538, 6.217, 2.831], [4.615, 0.888, 2.831], [3.077, 3.553, 2.831], [4.615, 6.217, 2.831], [7.692, 0.888, 2.831], [6.153, 3.553, 2.831], [-1.538, 6.217, 2.831], [1.538, 0.888, 2.831], [0.0, 3.553, 2.831], [1.538, 6.214, 4.726], [4.614, 0.887, 4.725], [3.078, 3.55, 4.725], [4.617, 6.217, 4.725], [7.691, 0.889, 4.725], [6.155, 3.55, 4.724], [-1.539, 6.216, 4.724], [1.538, 0.889, 4.724], [0.001, 3.553, 4.724], [3.077, 7.105, 5.345], [6.152, 1.774, 5.349], [4.617, 4.439, 5.342], [-3.075, 7.109, 5.348], [-0.0, 1.777, 5.346], [-1.538, 4.44, 5.346], [-0.001, 7.104, 5.346], [3.076, 1.775, 5.349], [1.54, 4.437, 5.349], [-1.537, 4.439, 7.241], [4.619, 4.439, 7.232], [0.0, 7.103, 7.238], [-0.001, 1.779, 7.24], [3.078, 7.106, 7.237], [-3.072, 7.115, 7.244], [1.543, 4.432, 7.246], [6.148, 1.772, 7.246], [3.078, 1.773, 7.248], [6.152, 5.335, 7.854], [0.005, 5.33, 7.862], [7.687, 2.659, 7.866], [1.538, 2.651, 7.879], [3.086, 5.329, 7.859], [-1.526, 7.994, 7.882], [4.61, 2.667, 7.874], [1.536, 7.983, 7.873], [9.226, 0.007, 7.869], [-3.076, 5.345, 9.748], [0.009, 5.323, 9.763], [7.678, 2.658, 9.768], [3.094, 5.327, 9.753], [1.532, 7.973, 9.775], [9.223, 0.015, 9.77], [1.536, 2.639, 9.801], [4.604, 2.673, 9.782], [-1.514, 7.993, 9.804], [-1.543, 4.442, 10.361], [-3.074, 7.118, 10.354], [1.552, 4.432, 10.338], [6.138, 1.764, 10.377], [3.088, 1.773, 10.45], [-0.026, 1.783, 10.439], [4.633, 4.455, 10.41], [0.012, 7.078, 10.456], [3.079, 7.098, 10.413], [3.097, 1.812, 12.906], [-0.21, 1.94, 12.904], [4.836, 4.391, 12.839], [0.018, 6.835, 12.945], [3.136, 7.089, 12.844], [-1.538, 4.465, 12.948], [-3.347, 7.498, 12.926], [1.985, 4.523, 12.889], [5.974, 1.364, 12.969], [-1.702, 7.364, 15.3], [0.886, 3.397, 15.307], [5.49, 3.364, 15.344], [3.239, 7.204, 15.526], [0.675, 6.148, 16.025], [3.144, 2.023, 16.104], [5.478, 5.961, 16.648], [7.861, 1.953, 16.023], [3.122, 4.649, 17.687], [5.572, 0.789, 17.513], [-1.398, 4.668, 17.643], [0.845, 0.68, 17.675], [0.953, 6.131, 18.849], [3.23, 1.986, 18.894], [5.613, 5.948, 19.429], [7.836, 2.052, 18.901], [0.89, 3.23, 20.389], [-1.303, 7.383, 20.334], [5.708, 3.236, 20.435], [3.194, 7.152, 20.453], [0.72, 5.821, 21.666], [3.371, 2.119, 21.666], [5.536, 5.909, 22.214], [7.988, 1.691, 21.73]]}}, {"contact_face": "(0001)", "contact_strains_percent": [-6.5, -6.5], "area_angstrom2": 57.4, "formula": "C56Au21Si62Sn18", "electron_barrier_eV": 1.22, "hole_barrier_eV": 1.69, "interface_energy_J_per_m2": 1.56, "rough_electron_barrier_at_the_opposite_face_eV": 1.41, "k_mesh": [4, 4, 1], "largest_force_eV_per_angstrom": 0.054, "relaxation_settled": true, "thickest_mixed_layer_angstrom": 0.0, "contact_atoms": 39, "contact_atoms_over_3.6_angstrom_from_the_semiconductors": 25, "structure_from_the_learned_potential": {"lattice_angstrom": [[-1.538, 7.993, 0.0], [-6.153, -5.329, 0.0], [1.556, 5.36, 37.49]], "species": ["Au", "Au", "Au", "Au", "Sn", "Sn", "Sn", "Sn", "Au", "Au", "Au", "Au", "Si", "Si", "Si", "Si", "Si", "Si", "C", "C", "C", "C", "C", "C", "C", "Si", "Si", "Si", "Si", "Si", "Si", "Si", "C", "C", "C", "C", "C", "C", "C", "Si", "Si", "Si", "Si", "Si", "Si", "Si", "C", "C", "C", "C", "C", "C", "C", "Si", "Si", "Si", "Si", "Si", "Si", "Si", "C", "C", "C", "C", "C", "C", "C", "Si", "Si", "Si", "Si", "Si", "Si", "Si", "C", "C", "C", "C", "C", "C", "C", "Si", "Si", "Si", "Si", "Si", "Si", "Si", "C", "C", "C", "C", "C", "C", "C", "Si", "Si", "Si", "Si", "Si", "Si", "Si", "C", "C", "C", "C", "C", "C", "C", "Si", "Si", "Si", "Si", "Si", "Si", "Si", "C", "C", "C", "C", "C", "C", "C", "Si", "Si", "Si", "Si", "Si", "Si", "Si", "Au", "Au", "Au", "Au", "Au", "Sn", "Sn", "Sn", "Sn", "Sn", "Sn", "Au", "Au", "Au", "Au", "Sn", "Sn", "Sn", "Sn", "Au", "Au", "Au", "Au", "Sn", "Sn", "Sn", "Sn"], "cartesian_positions_angstrom": [[-2.053, 1.264, -14.3], [-5.799, 2.691, -14.394], [-5.221, -1.259, -14.313], [-2.73, 5.225, -14.318], [-0.406, -0.558, -12.935], [-1.169, 3.433, -12.643], [-3.627, -2.975, -12.986], [-4.423, 0.883, -12.77], [-2.923, 5.282, -11.224], [-6.145, 3.102, -11.278], [-1.93, 1.048, -11.311], [-6.038, -2.735, -10.148], [-4.419, 3.992, -9.778], [-2.158, -0.878, -9.812], [-1.116, 4.66, -9.731], [-5.908, 1.34, -9.676], [-3.447, 1.793, -9.625], [-4.551, -0.806, -9.615], [-4.611, 4.409, -7.922], [-1.592, -0.882, -7.969], [-1.517, 4.464, -7.88], [-6.138, 1.751, -7.837], [-6.145, -3.526, -7.902], [-3.078, 1.765, -7.798], [-4.618, -0.878, -7.754], [-0.016, 0.028, -7.37], [-4.628, -2.693, -7.265], [-1.507, 2.662, -7.275], [-3.079, 5.333, -7.297], [-4.62, 2.66, -7.188], [-6.156, -0.0, -7.154], [-3.077, -0.001, -7.18], [-4.606, -2.675, -5.354], [-6.158, -0.001, -5.296], [-3.07, -0.002, -5.311], [-4.618, 2.667, -5.318], [-0.01, -0.002, -5.406], [-1.538, 2.672, -5.359], [-3.08, 5.331, -5.383], [-6.154, -3.558, -4.741], [-1.547, 4.437, -4.717], [-4.612, -0.901, -4.709], [-6.17, 1.786, -4.718], [-1.526, -0.889, -4.728], [-3.067, 1.782, -4.712], [-4.614, 4.447, -4.718], [-6.153, -3.553, -2.831], [-1.538, 4.441, -2.831], [-4.615, -0.888, -2.831], [-6.153, 1.776, -2.831], [-1.538, -0.888, -2.831], [-3.077, 1.776, -2.831], [-4.615, 4.441, -2.831], [-1.538, 0.888, -2.204], [-3.077, 3.553, -2.204], [-6.153, -1.776, -2.204], [-1.538, 6.217, -2.204], [-3.077, -1.776, -2.204], [-4.615, 0.888, -2.204], [-6.153, 3.553, -2.204], [-1.538, 0.888, -0.317], [-3.077, 3.553, -0.317], [-6.153, -1.776, -0.317], [-1.538, 6.217, -0.317], [-3.077, -1.776, -0.317], [-4.615, 0.888, -0.317], [-6.153, 3.553, -0.317], [-4.615, -2.664, 0.314], [-6.153, 0.0, 0.314], [-3.077, 0.0, 0.314], [-4.615, 2.664, 0.314], [0.0, 0.0, 0.314], [-1.538, 2.664, 0.314], [-3.077, 5.329, 0.314], [-4.615, -2.664, 2.206], [-6.153, 0.0, 2.206], [-3.077, 0.0, 2.206], [-4.615, 2.664, 2.206], [0.0, 0.0, 2.206], [-1.538, 2.664, 2.206], [-3.077, 5.329, 2.206], [-1.538, 0.888, 2.831], [-3.077, 3.553, 2.831], [-6.153, -1.776, 2.831], [-1.538, 6.217, 2.831], [-3.077, -1.776, 2.831], [-4.615, 0.888, 2.831], [-6.153, 3.553, 2.831], [-1.538, 0.889, 4.722], [-3.077, 3.554, 4.722], [-6.152, -1.775, 4.721], [-1.538, 6.219, 4.721], [-3.076, -1.776, 4.723], [-4.615, 0.888, 4.722], [-6.153, 3.553, 4.72], [-6.153, -3.552, 5.346], [-1.538, 4.442, 5.346], [-4.615, -0.888, 5.35], [-6.152, 1.778, 5.347], [-1.538, -0.888, 5.348], [-3.078, 1.777, 5.348], [-4.616, 4.44, 5.349], [-1.538, 4.442, 7.234], [-6.153, -3.55, 7.236], [-1.537, -0.888, 7.239], [-3.078, 1.779, 7.239], [-6.151, 1.78, 7.239], [-4.617, 4.44, 7.241], [-4.615, -0.886, 7.244], [-7.689, 2.669, 7.862], [-3.074, 0.004, 7.866], [-6.158, 0.004, 7.865], [-3.077, 5.324, 7.866], [-1.538, 2.666, 7.866], [-4.616, -2.665, 7.872], [-4.613, 2.667, 7.877], [-1.538, 2.663, 9.752], [-3.078, 5.314, 9.758], [-6.151, -5.319, 9.762], [-6.164, 0.012, 9.765], [-3.069, 0.004, 9.767], [-4.619, -2.663, 9.776], [-4.612, 2.667, 9.784], [-1.532, -0.898, 10.364], [-4.616, -0.879, 10.371], [-6.157, 1.788, 10.403], [-1.539, 4.429, 10.424], [-6.162, -3.541, 10.424], [-3.062, 1.779, 10.435], [-4.616, 4.448, 10.442], [-6.315, -3.687, 12.84], [-6.106, 1.967, 12.827], [-1.444, 4.269, 12.864], [-3.168, 1.826, 12.86], [-4.758, 4.613, 12.872], [-2.819, 6.705, 12.961], [-4.782, -0.61, 12.988], [-3.65, -2.184, 15.387], [-0.515, 0.483, 15.377], [-4.222, 1.926, 15.425], [-1.252, 4.42, 15.552], [-2.799, 0.006, 16.839], [-5.866, -2.648, 16.952], [-3.571, 4.096, 16.958], [-6.579, 1.407, 16.759], [-2.037, 2.235, 18.479], [-5.082, -0.374, 18.454], [-2.736, 6.284, 18.453], [-5.865, 3.576, 18.493], [-2.759, 0.038, 20.01], [-5.87, -2.61, 20.012], [-3.55, 4.034, 20.035], [-6.616, 1.354, 19.99], [-0.415, 0.447, 21.592], [-3.556, -2.163, 21.526], [-1.258, 4.465, 21.588], [-4.343, 1.807, 21.573]]}, "structure_relaxed_in_r2scan": {"lattice_angstrom": [[-1.538, 7.993, 0.0], [-6.153, -5.329, 0.0], [1.583, 5.384, 37.411]], "species": ["Au", "Au", "Au", "Au", "Sn", "Sn", "Sn", "Sn", "Au", "Au", "Au", "Au", "Si", "Si", "Si", "Si", "Si", "Si", "C", "C", "C", "C", "C", "C", "C", "Si", "Si", "Si", "Si", "Si", "Si", "Si", "C", "C", "C", "C", "C", "C", "C", "Si", "Si", "Si", "Si", "Si", "Si", "Si", "C", "C", "C", "C", "C", "C", "C", "Si", "Si", "Si", "Si", "Si", "Si", "Si", "C", "C", "C", "C", "C", "C", "C", "Si", "Si", "Si", "Si", "Si", "Si", "Si", "C", "C", "C", "C", "C", "C", "C", "Si", "Si", "Si", "Si", "Si", "Si", "Si", "C", "C", "C", "C", "C", "C", "C", "Si", "Si", "Si", "Si", "Si", "Si", "Si", "C", "C", "C", "C", "C", "C", "C", "Si", "Si", "Si", "Si", "Si", "Si", "Si", "C", "C", "C", "C", "C", "C", "C", "Si", "Si", "Si", "Si", "Si", "Si", "Si", "Au", "Au", "Au", "Au", "Au", "Sn", "Sn", "Sn", "Sn", "Sn", "Sn", "Au", "Au", "Au", "Au", "Sn", "Sn", "Sn", "Sn", "Au", "Au", "Au", "Au", "Sn", "Sn", "Sn", "Sn"], "cartesian_positions_angstrom": [[-2.067, 1.273, -14.281], [-5.802, 2.7, -14.37], [-5.234, -1.244, -14.298], [-2.764, 5.156, -14.22], [-0.426, -0.564, -13.008], [-1.14, 3.43, -12.588], [-3.692, -2.97, -12.913], [-4.437, 0.896, -12.78], [-2.921, 5.296, -11.218], [-6.205, 3.091, -11.252], [-1.896, 1.038, -11.309], [-6.024, -2.727, -10.137], [-4.432, 3.993, -9.792], [-2.183, -0.878, -9.82], [-1.099, 4.662, -9.722], [-5.899, 1.333, -9.671], [-3.404, 1.811, -9.619], [-4.568, -0.793, -9.61], [-4.61, 4.404, -7.929], [-1.595, -0.88, -7.98], [-1.513, 4.468, -7.879], [-6.131, 1.748, -7.837], [-6.143, -3.524, -7.908], [-3.071, 1.768, -7.796], [-4.619, -0.871, -7.744], [-0.011, 0.028, -7.375], [-4.627, -2.688, -7.266], [-1.501, 2.664, -7.274], [-3.079, 5.334, -7.304], [-4.618, 2.66, -7.186], [-6.156, 0.001, -7.142], [-3.073, 0.001, -7.176], [-4.603, -2.674, -5.353], [-6.156, -0.001, -5.289], [-3.066, 0.0, -5.309], [-4.616, 2.667, -5.317], [-0.008, -0.006, -5.407], [-1.535, 2.674, -5.358], [-3.079, 5.332, -5.384], [-6.152, -3.559, -4.743], [-1.547, 4.437, -4.718], [-4.608, -0.9, -4.708], [-6.169, 1.785, -4.718], [-1.526, -0.889, -4.729], [-3.066, 1.783, -4.712], [-4.613, 4.448, -4.719], [-6.153, -3.553, -2.831], [-1.538, 4.441, -2.831], [-4.615, -0.888, -2.831], [-6.153, 1.776, -2.831], [-1.538, -0.888, -2.831], [-3.077, 1.776, -2.831], [-4.615, 4.441, -2.831], [-1.538, 0.888, -2.204], [-3.077, 3.553, -2.204], [-6.153, -1.776, -2.204], [-1.538, 6.217, -2.204], [-3.077, -1.776, -2.204], [-4.615, 0.888, -2.204], [-6.153, 3.553, -2.204], [-1.538, 0.888, -0.317], [-3.077, 3.553, -0.317], [-6.153, -1.776, -0.317], [-1.538, 6.217, -0.317], [-3.077, -1.776, -0.317], [-4.615, 0.888, -0.317], [-6.153, 3.553, -0.317], [-4.615, -2.664, 0.314], [-6.153, 0.0, 0.314], [-3.077, 0.0, 0.314], [-4.615, 2.664, 0.314], [0.0, 0.0, 0.314], [-1.538, 2.664, 0.314], [-3.077, 5.329, 0.314], [-4.615, -2.664, 2.206], [-6.153, 0.0, 2.206], [-3.077, 0.0, 2.206], [-4.615, 2.664, 2.206], [0.0, 0.0, 2.206], [-1.538, 2.664, 2.206], [-3.077, 5.329, 2.206], [-1.538, 0.888, 2.831], [-3.077, 3.553, 2.831], [-6.153, -1.776, 2.831], [-1.538, 6.217, 2.831], [-3.077, -1.776, 2.831], [-4.615, 0.888, 2.831], [-6.153, 3.553, 2.831], [-1.539, 0.889, 4.721], [-3.078, 3.554, 4.72], [-6.153, -1.774, 4.72], [-1.538, 6.219, 4.721], [-3.077, -1.775, 4.722], [-4.616, 0.889, 4.721], [-6.154, 3.554, 4.719], [-6.153, -3.551, 5.344], [-1.539, 4.442, 5.344], [-4.616, -0.886, 5.349], [-6.152, 1.779, 5.346], [-1.539, -0.887, 5.348], [-3.078, 1.778, 5.347], [-4.617, 4.442, 5.346], [-1.54, 4.442, 7.233], [-6.153, -3.548, 7.234], [-1.538, -0.887, 7.242], [-3.078, 1.78, 7.237], [-6.152, 1.781, 7.239], [-4.62, 4.443, 7.237], [-4.617, -0.883, 7.245], [-7.69, 2.672, 7.862], [-3.075, 0.007, 7.871], [-6.162, 0.005, 7.864], [-3.08, 5.323, 7.866], [-1.538, 2.665, 7.865], [-4.618, -2.661, 7.873], [-4.612, 2.671, 7.873], [-1.538, 2.663, 9.756], [-3.08, 5.315, 9.761], [-6.149, -5.316, 9.764], [-6.167, 0.012, 9.766], [-3.069, 0.009, 9.78], [-4.624, -2.655, 9.778], [-4.608, 2.676, 9.781], [-1.527, -0.901, 10.361], [-4.621, -0.873, 10.37], [-6.152, 1.789, 10.37], [-1.542, 4.427, 10.408], [-6.161, -3.539, 10.417], [-3.066, 1.788, 10.43], [-4.623, 4.455, 10.43], [-6.359, -3.732, 12.834], [-6.055, 2.028, 12.775], [-1.454, 4.242, 12.837], [-3.13, 1.827, 12.858], [-4.85, 4.702, 12.836], [-2.808, 6.682, 12.949], [-4.786, -0.563, 12.988], [-3.618, -2.203, 15.438], [-0.541, 0.508, 15.403], [-4.192, 1.856, 15.452], [-1.248, 4.371, 15.552], [-2.789, -0.02, 16.907], [-5.845, -2.644, 16.988], [-3.565, 4.055, 16.98], [-6.59, 1.392, 16.732], [-2.031, 2.218, 18.473], [-5.107, -0.344, 18.46], [-2.674, 6.284, 18.448], [-5.873, 3.534, 18.5], [-2.75, 0.015, 20.0], [-5.887, -2.641, 19.978], [-3.538, 4.032, 19.998], [-6.612, 1.339, 20.075], [-0.421, 0.466, 21.568], [-3.589, -2.173, 21.508], [-1.243, 4.41, 21.605], [-4.304, 1.822, 21.541]]}}, {"contact_face": "(10-10)", "contact_strains_percent": [-5.0, -5.8], "area_angstrom2": 65.6, "formula": "C64Au17Si68Sn16", "electron_barrier_eV": 1.32, "hole_barrier_eV": 1.58, "interface_energy_J_per_m2": 1.6, "rough_electron_barrier_at_the_opposite_face_eV": 1.78, "k_mesh": [6, 2, 1], "largest_force_eV_per_angstrom": 0.074, "relaxation_settled": true, "thickest_mixed_layer_angstrom": 0.0, "contact_atoms": 33, "contact_atoms_over_3.6_angstrom_from_the_semiconductors": 18, "structure_from_the_learned_potential": {"lattice_angstrom": [[0.0, 5.329, 0.0], [-12.307, 0.0, 0.0], [-0.971, 1.291, 32.813]], "species": ["Sn", "Sn", "Sn", "Au", "Au", "Au", "Sn", "Au", "Au", "Sn", "Si", "Si", "Si", "Si", "C", "C", "C", "C", "C", "C", "C", "C", "Si", "Si", "Si", "Si", "Si", "Si", "Si", "Si", "C", "C", "C", "C", "C", "C", "C", "C", "Si", "Si", "Si", "Si", "Si", "Si", "Si", "Si", "C", "C", "C", "C", "C", "C", "C", "C", "Si", "Si", "Si", "Si", "Si", "Si", "Si", "Si", "C", "C", "C", "C", "C", "C", "C", "C", "Si", "Si", "Si", "Si", "Si", "Si", "Si", "Si", "C", "C", "C", "C", "C", "C", "C", "C", "Si", "Si", "Si", "Si", "Si", "Si", "Si", "Si", "C", "C", "C", "C", "C", "C", "C", "C", "Si", "Si", "Si", "Si", "Si", "Si", "Si", "Si", "C", "C", "C", "C", "C", "C", "C", "C", "Si", "Si", "Si", "Si", "Si", "Si", "Si", "Si", "C", "C", "C", "C", "C", "C", "C", "C", "Si", "Si", "Si", "Si", "Si", "Si", "Si", "Si", "Au", "Au", "Sn", "Sn", "Au", "Au", "Au", "Au", "Sn", "Sn", "Sn", "Sn", "Sn", "Sn", "Au", "Au", "Au", "Au", "Au", "Au", "Sn", "Sn", "Sn"], "cartesian_positions_angstrom": [[-5.22, 1.25, -13.266], [-9.813, 1.797, -12.878], [-1.531, 1.693, -13.04], [-7.309, 1.433, -11.592], [-12.022, 0.35, -11.538], [-3.398, 0.261, -11.388], [-1.511, 4.04, -10.105], [-9.529, 1.716, -10.014], [-7.389, 4.232, -10.036], [-10.281, 4.321, -9.965], [-4.779, 4.255, -9.768], [-5.946, 2.023, -9.702], [-12.07, 2.005, -9.742], [-3.457, 2.045, -9.745], [-4.615, 4.449, -7.882], [-1.533, 4.427, -7.89], [-3.109, 1.785, -7.888], [-12.302, 1.77, -7.882], [-6.156, 1.792, -7.849], [-10.742, 4.428, -7.811], [-9.246, 1.763, -7.809], [-7.679, 4.434, -7.828], [-12.292, 5.306, -7.287], [-3.066, 5.326, -7.289], [-7.718, 2.672, -7.257], [-1.545, 2.66, -7.259], [-6.169, 5.328, -7.254], [-9.208, 0.001, -7.234], [-10.75, 2.661, -7.205], [-4.626, 2.677, -7.201], [-9.225, -0.003, -5.328], [-10.777, 2.66, -5.32], [-6.146, 5.335, -5.347], [-7.693, 2.66, -5.342], [-3.075, 5.331, -5.371], [-4.617, 2.67, -5.326], [-0.001, -0.001, -5.366], [-1.54, 2.658, -5.359], [-10.766, 4.442, -4.723], [-0.001, 1.769, -4.722], [-7.69, 4.438, -4.724], [-9.228, 1.772, -4.716], [-4.613, 4.45, -4.72], [-6.162, 1.777, -4.716], [-1.535, 4.44, -4.735], [-3.074, 1.774, -4.723], [-10.768, 4.441, -2.831], [0.0, 1.776, -2.831], [-7.692, 4.441, -2.831], [-9.23, 1.776, -2.831], [-4.615, 4.441, -2.831], [-6.153, 1.776, -2.831], [-1.538, 4.441, -2.831], [-3.077, 1.776, -2.831], [0.0, 3.553, -2.204], [-1.538, 0.888, -2.204], [-9.23, 3.553, -2.204], [-10.768, 0.888, -2.204], [-6.153, 3.553, -2.204], [-7.692, 0.888, -2.204], [-3.077, 3.553, -2.204], [-4.615, 0.888, -2.204], [0.0, 3.553, -0.317], [-1.538, 0.888, -0.317], [-9.23, 3.553, -0.317], [-10.768, 0.888, -0.317], [-6.153, 3.553, -0.317], [-7.692, 0.888, -0.317], [-3.077, 3.553, -0.317], [-4.615, 0.888, -0.317], [-9.23, 0.0, 0.314], [-10.768, 2.664, 0.314], [-6.153, 5.329, 0.314], [-7.692, 2.664, 0.314], [-3.077, 5.329, 0.314], [-4.615, 2.664, 0.314], [0.0, 0.0, 0.314], [-1.538, 2.664, 0.314], [-9.23, 0.0, 2.206], [-10.768, 2.664, 2.206], [-6.153, 5.329, 2.206], [-7.692, 2.664, 2.206], [-3.077, 5.329, 2.206], [-4.615, 2.664, 2.206], [0.0, 0.0, 2.206], [-1.538, 2.664, 2.206], [0.0, 3.553, 2.831], [-1.538, 0.888, 2.831], [-9.23, 3.553, 2.831], [-10.768, 0.888, 2.831], [-6.153, 3.553, 2.831], [-7.692, 0.888, 2.831], [-3.077, 3.553, 2.831], [-4.615, 0.888, 2.831], [0.001, 3.553, 4.722], [-1.538, 0.888, 4.72], [-9.229, 3.552, 4.724], [-10.766, 0.887, 4.722], [-6.154, 3.554, 4.722], [-7.691, 0.89, 4.723], [-3.077, 3.554, 4.719], [-4.616, 0.89, 4.719], [-10.766, 4.44, 5.351], [0.002, 1.776, 5.345], [-7.693, 4.444, 5.349], [-9.23, 1.775, 5.352], [-4.617, 4.443, 5.343], [-6.154, 1.778, 5.35], [-1.538, 4.44, 5.346], [-3.077, 1.778, 5.342], [-12.302, 1.777, 7.234], [-3.076, 1.776, 7.227], [-9.232, 1.778, 7.245], [-10.762, 4.44, 7.244], [-4.62, 4.444, 7.23], [-7.7, 4.448, 7.24], [-1.535, 4.44, 7.239], [-6.156, 1.777, 7.244], [-12.297, 5.333, 7.862], [-7.699, 2.676, 7.869], [-4.609, 2.67, 7.856], [-3.083, 5.331, 7.852], [-10.768, 2.665, 7.882], [-1.536, 2.654, 7.859], [-9.231, 5.334, 7.892], [-6.159, 5.323, 7.87], [-7.703, 2.686, 9.761], [-4.605, 2.674, 9.746], [-12.3, 5.333, 9.759], [-10.771, 2.665, 9.781], [-3.087, 5.335, 9.744], [-1.534, 2.644, 9.757], [-9.235, 0.006, 9.801], [-6.156, -0.008, 9.775], [-1.542, 4.44, 10.292], [-6.154, 1.786, 10.316], [-9.224, 1.79, 10.437], [-10.776, 4.437, 10.445], [-3.083, 1.772, 10.428], [-12.298, 1.769, 10.446], [-4.607, 4.443, 10.431], [-7.697, 4.452, 10.471], [-9.16, 1.843, 12.871], [-10.841, 4.383, 12.881], [-1.502, 4.131, 12.856], [-6.231, 1.982, 12.892], [-3.166, 1.786, 12.881], [-4.58, 4.464, 12.878], [-12.216, 1.753, 12.915], [-7.742, 4.476, 12.954], [-6.028, -0.013, 15.149], [-1.573, 0.766, 14.986], [-9.968, 0.431, 15.157], [-11.85, 3.21, 15.583], [-3.778, 3.122, 15.345], [-8.102, 3.012, 15.679], [-1.735, 4.225, 17.026], [-6.563, 4.81, 17.988], [-9.495, 4.425, 17.609], [-2.566, 1.577, 17.47], [-5.755, 2.045, 16.902], [-10.554, 1.735, 17.58], [-12.382, 0.157, 18.961], [-4.118, 0.053, 19.098], [-8.417, 0.149, 19.954]]}, "structure_relaxed_in_r2scan": {"lattice_angstrom": [[0.0, 5.329, 0.0], [-12.307, 0.0, 0.0], [-0.974, 1.349, 32.821]], "species": ["Sn", "Sn", "Sn", "Au", "Au", "Au", "Sn", "Au", "Au", "Sn", "Si", "Si", "Si", "Si", "C", "C", "C", "C", "C", "C", "C", "C", "Si", "Si", "Si", "Si", "Si", "Si", "Si", "Si", "C", "C", "C", "C", "C", "C", "C", "C", "Si", "Si", "Si", "Si", "Si", "Si", "Si", "Si", "C", "C", "C", "C", "C", "C", "C", "C", "Si", "Si", "Si", "Si", "Si", "Si", "Si", "Si", "C", "C", "C", "C", "C", "C", "C", "C", "Si", "Si", "Si", "Si", "Si", "Si", "Si", "Si", "C", "C", "C", "C", "C", "C", "C", "C", "Si", "Si", "Si", "Si", "Si", "Si", "Si", "Si", "C", "C", "C", "C", "C", "C", "C", "C", "Si", "Si", "Si", "Si", "Si", "Si", "Si", "Si", "C", "C", "C", "C", "C", "C", "C", "C", "Si", "Si", "Si", "Si", "Si", "Si", "Si", "Si", "C", "C", "C", "C", "C", "C", "C", "C", "Si", "Si", "Si", "Si", "Si", "Si", "Si", "Si", "Au", "Au", "Sn", "Sn", "Au", "Au", "Au", "Au", "Sn", "Sn", "Sn", "Sn", "Sn", "Sn", "Au", "Au", "Au", "Au", "Au", "Au", "Sn", "Sn", "Sn"], "cartesian_positions_angstrom": [[-5.244, 1.253, -13.245], [-9.808, 1.786, -12.852], [-1.556, 1.7, -13.035], [-7.314, 1.36, -11.544], [-12.007, 0.373, -11.568], [-3.444, 0.275, -11.369], [-1.493, 4.079, -10.093], [-9.534, 1.768, -10.011], [-7.39, 4.17, -10.031], [-10.277, 4.361, -9.963], [-4.752, 4.219, -9.752], [-5.98, 2.058, -9.682], [-12.081, 2.002, -9.736], [-3.405, 2.055, -9.728], [-4.615, 4.44, -7.878], [-1.53, 4.438, -7.881], [-3.108, 1.791, -7.878], [-12.303, 1.777, -7.886], [-6.149, 1.786, -7.847], [-10.743, 4.433, -7.811], [-9.245, 1.761, -7.816], [-7.683, 4.428, -7.83], [-12.291, 5.316, -7.278], [-3.067, 5.329, -7.285], [-7.717, 2.664, -7.25], [-1.542, 2.671, -7.253], [-6.165, 5.324, -7.255], [-9.214, 0.0, -7.232], [-10.751, 2.663, -7.209], [-4.622, 2.673, -7.183], [-9.222, -0.003, -5.329], [-10.775, 2.662, -5.324], [-6.148, 5.333, -5.35], [-7.695, 2.66, -5.34], [-3.076, 5.332, -5.37], [-4.617, 2.671, -5.32], [0.0, 0.002, -5.362], [-1.541, 2.661, -5.356], [-10.768, 4.443, -4.722], [-0.002, 1.771, -4.72], [-7.69, 4.438, -4.72], [-9.23, 1.771, -4.716], [-4.613, 4.453, -4.719], [-6.162, 1.776, -4.715], [-1.536, 4.444, -4.732], [-3.073, 1.774, -4.72], [-10.768, 4.441, -2.831], [0.0, 1.776, -2.831], [-7.692, 4.441, -2.831], [-9.23, 1.776, -2.831], [-4.615, 4.441, -2.831], [-6.153, 1.776, -2.831], [-1.538, 4.441, -2.831], [-3.077, 1.776, -2.831], [0.0, 3.553, -2.204], [-1.538, 0.888, -2.204], [-9.23, 3.553, -2.204], [-10.768, 0.888, -2.204], [-6.153, 3.553, -2.204], [-7.692, 0.888, -2.204], [-3.077, 3.553, -2.204], [-4.615, 0.888, -2.204], [0.0, 3.553, -0.317], [-1.538, 0.888, -0.317], [-9.23, 3.553, -0.317], [-10.768, 0.888, -0.317], [-6.153, 3.553, -0.317], [-7.692, 0.888, -0.317], [-3.077, 3.553, -0.317], [-4.615, 0.888, -0.317], [-9.23, 0.0, 0.314], [-10.768, 2.664, 0.314], [-6.153, 5.329, 0.314], [-7.692, 2.664, 0.314], [-3.077, 5.329, 0.314], [-4.615, 2.664, 0.314], [0.0, 0.0, 0.314], [-1.538, 2.664, 0.314], [-9.23, 0.0, 2.206], [-10.768, 2.664, 2.206], [-6.153, 5.329, 2.206], [-7.692, 2.664, 2.206], [-3.077, 5.329, 2.206], [-4.615, 2.664, 2.206], [0.0, 0.0, 2.206], [-1.538, 2.664, 2.206], [0.0, 3.553, 2.831], [-1.538, 0.888, 2.831], [-9.23, 3.553, 2.831], [-10.768, 0.888, 2.831], [-6.153, 3.553, 2.831], [-7.692, 0.888, 2.831], [-3.077, 3.553, 2.831], [-4.615, 0.888, 2.831], [0.002, 3.552, 4.722], [-1.536, 0.888, 4.721], [-9.23, 3.552, 4.724], [-10.768, 0.887, 4.723], [-6.155, 3.553, 4.722], [-7.692, 0.889, 4.722], [-3.076, 3.554, 4.72], [-4.615, 0.89, 4.719], [-10.766, 4.44, 5.35], [0.003, 1.777, 5.346], [-7.693, 4.443, 5.347], [-9.231, 1.775, 5.351], [-4.616, 4.443, 5.342], [-6.154, 1.776, 5.347], [-1.536, 4.44, 5.346], [-3.075, 1.777, 5.341], [-12.301, 1.776, 7.239], [-3.075, 1.775, 7.229], [-9.231, 1.775, 7.247], [-10.765, 4.44, 7.246], [-4.617, 4.443, 7.231], [-7.694, 4.446, 7.24], [-1.536, 4.438, 7.24], [-6.155, 1.778, 7.241], [-12.3, 5.331, 7.864], [-7.696, 2.673, 7.865], [-4.608, 2.669, 7.857], [-3.08, 5.33, 7.858], [-10.767, 2.665, 7.88], [-1.536, 2.654, 7.863], [-9.23, 5.329, 7.884], [-6.155, 5.326, 7.867], [-7.697, 2.682, 9.763], [-4.603, 2.674, 9.751], [-12.298, 5.332, 9.769], [-10.765, 2.663, 9.788], [-3.08, 5.33, 9.756], [-1.535, 2.647, 9.764], [-9.234, -0.0, 9.799], [-6.154, -0.003, 9.777], [-1.537, 4.438, 10.307], [-6.148, 1.788, 10.314], [-9.22, 1.783, 10.415], [-10.776, 4.435, 10.432], [-3.083, 1.769, 10.423], [-12.3, 1.772, 10.428], [-4.607, 4.445, 10.416], [-7.694, 4.45, 10.445], [-9.175, 1.784, 12.831], [-10.82, 4.43, 12.858], [-1.469, 4.065, 12.862], [-6.25, 2.026, 12.879], [-3.178, 1.784, 12.86], [-4.558, 4.505, 12.841], [-12.165, 1.753, 12.874], [-7.767, 4.463, 12.904], [-6.005, 0.054, 15.118], [-1.601, 0.74, 14.959], [-9.962, 0.424, 15.178], [-11.876, 3.163, 15.642], [-3.783, 3.137, 15.356], [-8.031, 3.017, 15.66], [-1.759, 4.214, 17.053], [-6.58, 4.791, 17.926], [-9.506, 4.366, 17.588], [-2.585, 1.553, 17.506], [-5.724, 2.031, 16.954], [-10.532, 1.692, 17.639], [-12.434, 0.171, 18.975], [-4.202, 0.102, 19.143], [-8.458, 0.237, 19.893]]}}, {"contact_face": "(10-10)", "contact_strains_percent": [6.0, -5.0], "area_angstrom2": 49.2, "formula": "C48Au16Si54Sn12", "electron_barrier_eV": 1.23, "hole_barrier_eV": 1.68, "interface_energy_J_per_m2": 1.72, "rough_electron_barrier_at_the_opposite_face_eV": 0.88, "k_mesh": [6, 4, 1], "largest_force_eV_per_angstrom": 0.113, "relaxation_settled": true, "thickest_mixed_layer_angstrom": 0.0, "contact_atoms": 28, "contact_atoms_over_3.6_angstrom_from_the_semiconductors": 16, "structure_from_the_learned_potential": {"lattice_angstrom": [[0.0, 5.329, 0.0], [-9.23, 0.0, 0.0], [-2.423, -2.905, 35.065]], "species": ["Sn", "Sn", "Sn", "Sn", "Au", "Au", "Au", "Au", "Si", "Si", "Si", "Si", "Si", "Si", "C", "C", "C", "C", "C", "C", "Si", "Si", "Si", "Si", "Si", "Si", "C", "C", "C", "C", "C", "C", "Si", "Si", "Si", "Si", "Si", "Si", "C", "C", "C", "C", "C", "C", "Si", "Si", "Si", "Si", "Si", "Si", "C", "C", "C", "C", "C", "C", "Si", "Si", "Si", "Si", "Si", "Si", "C", "C", "C", "C", "C", "C", "Si", "Si", "Si", "Si", "Si", "Si", "C", "C", "C", "C", "C", "C", "Si", "Si", "Si", "Si", "Si", "Si", "C", "C", "C", "C", "C", "C", "Si", "Si", "Si", "Si", "Si", "Si", "C", "C", "C", "C", "C", "C", "Si", "Si", "Si", "Si", "Si", "Si", "Au", "Au", "Au", "Au", "Sn", "Sn", "Sn", "Sn", "Au", "Au", "Au", "Au", "Sn", "Sn", "Sn", "Sn", "Au", "Au", "Au", "Au"], "cartesian_positions_angstrom": [[-0.676, 3.428, -13.946], [-5.312, 3.087, -14.063], [-7.243, 0.431, -12.786], [-2.634, 0.6, -12.818], [-1.317, 2.606, -11.377], [-5.936, 3.586, -11.4], [-4.819, 0.909, -11.177], [-0.213, 5.289, -11.194], [-3.202, 2.151, -9.776], [-7.813, 4.057, -9.792], [-6.519, 1.79, -9.698], [-8.853, 1.85, -9.698], [-4.248, 4.344, -9.704], [-1.91, 4.414, -9.703], [-3.078, 1.788, -7.899], [-7.694, 4.425, -7.908], [-4.615, 4.46, -7.86], [-9.223, 1.759, -7.854], [-6.156, 1.802, -7.854], [-1.54, 4.424, -7.858], [-6.16, 0.002, -7.267], [-9.228, 5.313, -7.252], [-1.535, 2.65, -7.243], [-4.615, 2.677, -7.236], [-3.077, 0.016, -7.232], [-7.695, 2.668, -7.194], [-6.16, 5.328, -5.366], [-7.695, 2.666, -5.324], [-3.077, 5.336, -5.345], [-4.616, 2.665, -5.348], [0.002, -0.006, -5.357], [-1.538, 2.659, -5.351], [-7.692, 4.443, -4.711], [-0.002, 1.77, -4.712], [-4.619, 4.444, -4.719], [-6.153, 1.773, -4.714], [-1.538, 4.439, -4.718], [-3.077, 1.779, -4.712], [-7.692, 4.441, -2.831], [0.0, 1.776, -2.831], [-4.615, 4.441, -2.831], [-6.153, 1.776, -2.831], [-1.538, 4.441, -2.831], [-3.077, 1.776, -2.831], [0.0, 3.553, -2.204], [-1.538, 0.888, -2.204], [-6.153, 3.553, -2.204], [-7.692, 0.888, -2.204], [-3.077, 3.553, -2.204], [-4.615, 0.888, -2.204], [0.0, 3.553, -0.317], [-1.538, 0.888, -0.317], [-6.153, 3.553, -0.317], [-7.692, 0.888, -0.317], [-3.077, 3.553, -0.317], [-4.615, 0.888, -0.317], [-6.153, 5.329, 0.314], [-7.692, 2.664, 0.314], [-3.077, 5.329, 0.314], [-4.615, 2.664, 0.314], [0.0, 0.0, 0.314], [-1.538, 2.664, 0.314], [-6.153, 5.329, 2.206], [-7.692, 2.664, 2.206], [-3.077, 5.329, 2.206], [-4.615, 2.664, 2.206], [0.0, 0.0, 2.206], [-1.538, 2.664, 2.206], [0.0, 3.553, 2.831], [-1.538, 0.888, 2.831], [-6.153, 3.553, 2.831], [-7.692, 0.888, 2.831], [-3.077, 3.553, 2.831], [-4.615, 0.888, 2.831], [0.0, 3.554, 4.721], [-1.537, 0.887, 4.722], [-6.152, 3.552, 4.721], [-7.692, 0.889, 4.722], [-3.077, 3.55, 4.721], [-4.614, 0.889, 4.722], [-7.691, 4.441, 5.346], [-0.001, 1.778, 5.347], [-4.614, 4.44, 5.346], [-6.153, 1.777, 5.346], [-1.539, 4.439, 5.347], [-3.075, 1.775, 5.349], [-4.612, 4.44, 7.238], [-1.54, 4.438, 7.238], [-3.078, 1.776, 7.242], [-7.692, 4.443, 7.238], [-9.231, 1.779, 7.24], [-6.15, 1.779, 7.238], [-3.076, 5.328, 7.867], [-9.236, 5.331, 7.862], [-6.148, 5.331, 7.861], [-4.614, 2.667, 7.872], [-1.54, 2.665, 7.872], [-7.691, 2.665, 7.865], [-3.076, 5.327, 9.763], [-0.011, 5.332, 9.756], [-6.144, 5.33, 9.757], [-4.612, 2.666, 9.777], [-1.543, 2.666, 9.776], [-7.692, 2.664, 9.765], [-3.078, 1.771, 10.383], [-7.693, 4.451, 10.349], [-1.541, 4.445, 10.428], [-4.61, 4.445, 10.428], [-6.152, 1.774, 10.423], [-9.23, 1.775, 10.423], [-1.52, 4.335, 12.862], [-4.642, 4.338, 12.86], [-6.185, 1.833, 12.83], [-9.212, 1.837, 12.834], [-3.073, 1.333, 13.07], [-7.703, 4.728, 12.992], [-0.67, 3.111, 15.253], [-5.6, 3.193, 15.242], [-7.763, 4.256, 16.647], [-3.102, 4.534, 15.739], [-7.698, 1.317, 15.295], [-3.17, 1.85, 15.912], [-5.429, 0.495, 17.146], [-0.833, 0.485, 17.122], [-7.716, 2.933, 18.955], [-3.097, 3.126, 18.482], [-0.951, 4.3, 19.852], [-5.288, 4.407, 19.739], [-0.827, 1.615, 19.701], [-5.338, 1.719, 19.766]]}, "structure_relaxed_in_r2scan": {"lattice_angstrom": [[0.0, 5.329, 0.0], [-9.23, 0.0, 0.0], [-2.434, -3.069, 35.093]], "species": ["Sn", "Sn", "Sn", "Sn", "Au", "Au", "Au", "Au", "Si", "Si", "Si", "Si", "Si", "Si", "C", "C", "C", "C", "C", "C", "Si", "Si", "Si", "Si", "Si", "Si", "C", "C", "C", "C", "C", "C", "Si", "Si", "Si", "Si", "Si", "Si", "C", "C", "C", "C", "C", "C", "Si", "Si", "Si", "Si", "Si", "Si", "C", "C", "C", "C", "C", "C", "Si", "Si", "Si", "Si", "Si", "Si", "C", "C", "C", "C", "C", "C", "Si", "Si", "Si", "Si", "Si", "Si", "C", "C", "C", "C", "C", "C", "Si", "Si", "Si", "Si", "Si", "Si", "C", "C", "C", "C", "C", "C", "Si", "Si", "Si", "Si", "Si", "Si", "C", "C", "C", "C", "C", "C", "Si", "Si", "Si", "Si", "Si", "Si", "Au", "Au", "Au", "Au", "Sn", "Sn", "Sn", "Sn", "Au", "Au", "Au", "Au", "Sn", "Sn", "Sn", "Sn", "Au", "Au", "Au", "Au"], "cartesian_positions_angstrom": [[-0.722, 3.488, -13.87], [-5.362, 3.212, -14.049], [-7.209, 0.396, -12.839], [-2.605, 0.664, -12.874], [-1.328, 2.554, -11.277], [-5.943, 3.621, -11.319], [-4.798, 0.936, -11.198], [-0.174, 5.25, -11.232], [-3.236, 2.171, -9.767], [-7.84, 4.024, -9.783], [-6.506, 1.798, -9.711], [-8.827, 1.787, -9.687], [-4.216, 4.386, -9.696], [-1.89, 4.415, -9.716], [-3.082, 1.787, -7.895], [-7.698, 4.412, -7.904], [-4.608, 4.465, -7.853], [-9.218, 1.742, -7.845], [-6.154, 1.802, -7.859], [-1.538, 4.419, -7.861], [-6.16, 0.002, -7.277], [-9.226, 5.3, -7.252], [-1.533, 2.645, -7.25], [-4.614, 2.68, -7.234], [-3.074, 0.014, -7.232], [-7.695, 2.657, -7.191], [-6.159, 5.328, -5.366], [-7.692, 2.664, -5.321], [-3.072, 5.334, -5.343], [-4.614, 2.665, -5.342], [0.002, -0.012, -5.352], [-1.538, 2.656, -5.351], [-7.691, 4.442, -4.714], [-0.003, 1.767, -4.716], [-4.617, 4.444, -4.723], [-6.151, 1.772, -4.717], [-1.536, 4.435, -4.72], [-3.075, 1.777, -4.715], [-7.692, 4.441, -2.831], [0.0, 1.776, -2.831], [-4.615, 4.441, -2.831], [-6.153, 1.776, -2.831], [-1.538, 4.441, -2.831], [-3.077, 1.776, -2.831], [0.0, 3.553, -2.204], [-1.538, 0.888, -2.204], [-6.153, 3.553, -2.204], [-7.692, 0.888, -2.204], [-3.077, 3.553, -2.204], [-4.615, 0.888, -2.204], [0.0, 3.553, -0.317], [-1.538, 0.888, -0.317], [-6.153, 3.553, -0.317], [-7.692, 0.888, -0.317], [-3.077, 3.553, -0.317], [-4.615, 0.888, -0.317], [-6.153, 5.329, 0.314], [-7.692, 2.664, 0.314], [-3.077, 5.329, 0.314], [-4.615, 2.664, 0.314], [0.0, 0.0, 0.314], [-1.538, 2.664, 0.314], [-6.153, 5.329, 2.206], [-7.692, 2.664, 2.206], [-3.077, 5.329, 2.206], [-4.615, 2.664, 2.206], [0.0, 0.0, 2.206], [-1.538, 2.664, 2.206], [0.0, 3.553, 2.831], [-1.538, 0.888, 2.831], [-6.153, 3.553, 2.831], [-7.692, 0.888, 2.831], [-3.077, 3.553, 2.831], [-4.615, 0.888, 2.831], [0.001, 3.556, 4.716], [-1.537, 0.892, 4.717], [-6.153, 3.557, 4.716], [-7.691, 0.892, 4.718], [-3.075, 3.557, 4.715], [-4.614, 0.892, 4.717], [-7.691, 4.445, 5.346], [0.001, 1.781, 5.347], [-4.614, 4.444, 5.342], [-6.152, 1.782, 5.345], [-1.536, 4.444, 5.343], [-3.076, 1.782, 5.344], [-4.613, 4.446, 7.227], [-1.535, 4.446, 7.228], [-3.075, 1.784, 7.23], [-7.689, 4.449, 7.234], [-9.227, 1.786, 7.236], [-6.151, 1.786, 7.234], [-3.074, 5.334, 7.853], [-9.231, 5.338, 7.862], [-6.146, 5.338, 7.861], [-4.612, 2.673, 7.867], [-1.538, 2.673, 7.866], [-7.688, 2.674, 7.87], [-3.073, 5.335, 9.741], [-0.002, 5.345, 9.76], [-6.14, 5.343, 9.757], [-4.611, 2.674, 9.77], [-1.537, 2.678, 9.769], [-7.687, 2.678, 9.772], [-3.074, 1.778, 10.368], [-7.684, 4.459, 10.356], [-1.542, 4.46, 10.4], [-4.604, 4.455, 10.397], [-6.148, 1.783, 10.418], [-9.228, 1.79, 10.414], [-1.465, 4.326, 12.804], [-4.675, 4.304, 12.8], [-6.172, 1.874, 12.814], [-9.209, 1.895, 12.805], [-3.106, 1.261, 12.988], [-7.711, 4.868, 12.994], [-0.749, 3.133, 15.226], [-5.506, 3.191, 15.214], [-7.734, 4.232, 16.57], [-3.085, 4.399, 16.276], [-7.72, 1.403, 15.313], [-3.157, 1.709, 15.813], [-5.452, 0.49, 17.131], [-0.758, 0.472, 17.084], [-7.779, 2.983, 18.958], [-3.113, 2.973, 18.617], [-1.022, 4.236, 20.045], [-5.293, 4.362, 19.79], [-0.839, 1.538, 19.618], [-5.438, 1.667, 19.728]]}}], "notes_on_the_results": {"notes": ["the search could add or remove atoms at the chemical potentials given, as if from a reservoir, and the interface energy includes what that gained; had the two crystals been their only source, with pure elements left over, the same cells would give 1.86 J/m², or less if those elements reacted in turn"]}, "run_times": ["structure search with the learned potential PET-MAD, 4 runs (130 to 208 atoms): 534 to 1,000 s each on 16 vCPUs (AMD EPYC, Intel Xeon).", "r²SCAN relaxation in our DFT code, 4 runs (130 to 208 atoms): 142 to 231 s each on 16 vCPUs (AMD EPYC, Intel Xeon).", "r²SCAN single point in our DFT code (208 atoms): 920 s on 16 vCPUs (AMD EPYC).", "r²SCAN single point in our DFT code, 3 runs (130 to 165 atoms): 150 to 229 s each on 16 vCPUs (AMD EPYC)."]}